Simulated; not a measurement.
{"formula": "InGa3N4", "space_group": "P-43m", "property": "point defect", "of": {"defect": "N vacancy"}, "method": {"name": "HSE06 supercell at one k-point, with the atoms held where r²SCAN left them after a search in PBEsol, and corrected for its size", "program": "VASP 6.6.1, with our DFT code for the band gap and the permittivities, and pydefect 0.10.1 for the correction", "known_error": "Seven anion vacancies' levels were 0.5 eV from measured ones on average."}, "notes": ["The remaining notes are on the crystal's structure and ground state.", "The gap in r²SCAN is typically 20 to 30% too narrow, by our tests."], "caution": "Some of these results are doubtful; see the notes after them.", "values": {"host_band_gap_eV": 2.14, "stable_charges": [3, 2, 1, 0], "transition_levels": [{"charges": "+3/+2", "above_valence_band_eV": 0.22, "below_conduction_band_eV": 1.92}, {"charges": "+2/+1", "above_valence_band_eV": 0.29, "below_conduction_band_eV": 1.85}, {"charges": "+1/0", "above_valence_band_eV": 2.13, "below_conduction_band_eV": 0.02, "kind": "shallow donor"}]}, "structure": {"cell": {"a": 4.623}, "sites": [["In", "1a", 0, 0, 0], ["Ga", "3c", 0, 0.5, 0.5], ["N", "4e", 0.2645, 0.2645, 0.2645]], "relaxed_in": "r²SCAN", "starting_structure": "a calculated one from the Alexandria database"}, "ground_state": {"method": "r²SCAN", "program": "our DFT code", "energy_above_hull_meV_per_atom": 55, "magnetic_order": "none"}, "notes_on_the_results": {"notes": ["Charges from +3 to −1 were calculated, in a supercell of 72 atoms whose images lie 10.3 Å apart. There, at one mean-value k-point, away from Γ, VASP relaxed 13 defect structures with PBEsol, and then, with r²SCAN, the best at each charge that the defect held. A relaxation stops, often at its first step in the second functional, once it is predicted to gain under 4 meV more in the first or 8 meV in the second, and that gain is counted. One that runs out of steps may have up to 50 meV left. The size correction (after Kumagai and Oba) uses a static permittivity of 11.0.", "VASP then ran HSE06 on four of the defect's structures and on the perfect cell, with the atoms held. Those are the states that were stable in r²SCAN or might become so, and the hybrid hasn't tested any other charge. The valence-band top is the perfect cell's highest level, moved by r²SCAN's step from its k-point to the true top, and the gap of 2.1 eV is HSE06's by our DFT code.", "As the Fermi level rises through the gap, the defect's charge goes from +3 to +2, then +1, then 0. (+3/+2) lies 0.22 eV above the valence-band top and 1.92 eV below the conduction-band bottom. (+2/+1) lies 0.29 eV above the valence-band top and 1.85 eV below the conduction-band bottom. (+1/0) is shallow: no deeper state of its electron was found, and a hydrogen-like model with a calculated band mass of 0.14 free-electron masses binds it by roughly 0.016 eV. No negative state was found to be stable in the gap.", "Counting from the valence-band top, the study from r²SCAN's energies, in the same gap, has (+3/+2) at 0.15 eV; (+2/+1) at 0.29 eV; (+1/0) shallow, about 0.016 eV from the conduction-band bottom by a hydrogen-like model.", "At a charge of +3, its 3 nearest Ga (at first 1.97 Å away) move about 0.45 Å outwards, and its nearest In (at first 2.12 Å away) moves about 0.2 Å outwards. At a charge of +2, with one unpaired electron, its 3 nearest Ga (at first 1.97 Å away) move about 0.3 Å outwards, and its nearest In (at first 2.12 Å away) moves about 0.15 Å inwards. At a charge of +1, its 3 nearest Ga (at first 1.97 Å away) move about 0.15 Å outwards, and its nearest In (at first 2.12 Å away) moves about 0.35 Å inwards.", "That near the valence-band top, and at so high a charge, (+3/+2) and (+2/+1) may not lie in the gap at all, given the error of the correction for the cell's size. No search was made for a distortion that traps its electron on the host's atoms, and one so light is taken to stay free.", "A shallow level's depth isn't the hybrid's own, since the model takes its mass and permittivity from the study in r²SCAN. The charge +2 is stable by only 0.03 eV, which is within this method's error, so it may not be stable at all."]}, "run_times": {"this_property": ["Our DFT code, r²SCAN single point (8 atoms, 5×5×5 k-mesh): 5 s on 4 vCPUs (Intel Xeon Platinum 8375C).", "Our DFT code, HSE06 single point (8 atoms, 128 k-points): 11 s on 16 vCPUs (AMD EPYC).", "Our DFT code, r²SCAN single point with band energies (8 atoms, 256 k-points, bands at 4 k-points): 3 s on 4 vCPUs (Intel Xeon 6975P-C).", "Our DFT code, r²SCAN DFPT Γ-point phonons, permittivity and Born charges with their ground state (8 atoms, 256 k-points, further k-points of its own for the field's response): 55 s on 4 vCPUs (Intel Xeon 6975P-C).", "pydefect, finite-size charge corrections, 19 runs: 2 to 3 s each on 4 vCPUs, summing to 40 s.", "Its runs, timed or not, include those on the perfect crystal, and the semilocal search for the defect's structures."]}}